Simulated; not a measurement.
{"formula": "CsAgMnBr4", "space_group": "P2_1/m", "property": "effective masses", "method": {"name": "r²SCAN+U+rVV10 without spin–orbit coupling or phonons, as the bare bands' conductivity masses, averaged over each edge's carriers at 300 K", "program": "The DFT code and BoltzTraP2 26.3.1", "known_error": "We have no test on magnets, whose masses depend strongly on the functional and the U."}, "notes": ["A carrier's mass is the harmonic mean over directions.", "The distance to the next band is the least at one k-point, among the states within 0.1 eV of the edge.", "The moments are held in their order, which a real crystal may have lost at 300 K. Another order, even of nearly the same energy, can halve or double a heavy mass.", "Values are capped at 50 mₑ. A heavier mass is only rough, and the interpolation's noise can make it far too light.", "These masses can depend strongly on the U, and with the same U two codes differed by a quarter in one of our tests. Real carriers in such a crystal may hop as small polarons, which are left out.", "Coordinates of k are in the reciprocal axes of the conventional cell.", "The remaining notes are on the crystal's structure and ground state.", "In our tests on five chlorides and bromides, the gap in r²SCAN with a U was up to 1.5 eV too narrow.", "r²SCAN+U+rVV10 can choose the wrong magnetic order, or give one to a crystal that really has none."], "values": {"electron_mass_mₑ": 0.39, "electron_masses_by_direction_mₑ": {"along b": 0.37, "along [10−1]": 0.39, "at 24° from the normal to the bc plane": 0.43}, "electron_density_of_states_mass_mₑ": 0.38, "effective_density_of_conduction_states_at_300_K_per_cm3": 5.9e+18, "conduction_bottom_at": "Γ", "distance_to_the_next_conduction_band_of_its_spin_eV": 0.42, "hole_mass_mₑ": 1.7, "hole_masses_by_direction_mₑ": {"along b": 0.56, "at 13° from the normal to the ab plane": "over 50", "at 13° from a": "over 50"}, "hole_density_of_states_mass_mₑ": 6.0, "effective_density_of_valence_states_at_300_K_per_cm3": 3.7e+20, "valence_top_at": "zone-boundary point k = (0, 0, 0.5)", "distance_to_the_next_valence_band_of_its_spin_eV": 0.25}, "structure": {"cell": {"a": 6.401, "b": 7.516, "c": 10.102, "beta": 112.03}, "sites": [["Cs", "2e", 0.1718, 0.25, 0.4193], ["Ag", "2e", 0.3605, 0.25, 0.9837], ["Mn", "2e", 0.677, 0.25, 0.8146], ["Br", "2e", 0.7823, 0.25, 0.6009], ["Br", "2e", 0.993, 0.25, 0.049], ["Br", "4f", 0.4005, -0.0032, 0.7873]], "relaxed_in": "r²SCAN+U+rVV10 (U = 1.7 eV on Mn)", "starting_structure": "a calculated one from the Alexandria database"}, "ground_state": {"method": "r²SCAN+U+rVV10", "program": "dft", "energy_above_hull_meV_per_atom": 66, "magnetic_order": "antiferromagnetic"}, "notes_on_the_results": {"notes": ["Holes, whose edge lies at the zone-boundary point k = (0, 0, 0.5): 0.56 mₑ along b, 160 at 13° from the normal to the ab plane and 360 at 13° from a, with a harmonic mean of 1.67. Their density-of-states mass, with all bands and valleys, is 5.98 mₑ. At the edge's own wavevector, the next band of its spin lies 0.34 eV lower. Among the states within 0.1 eV of the edge, that vertical distance falls to about 0.25 eV."]}, "run_times": {"this_property": ["r²SCAN+U+rVV10 single point with band energies, 6 runs (14 atoms, 90 k-points, spin-polarised): from 36 s (bands at 233 k-points) to 1.9 min (bands at 320 k-points) on 16 vCPUs, summing to 7.4 min.", "BoltzTraP2, band interpolation and Boltzmann transport (14 atoms, 8 bands, 510 irreducible k-points): 22 s on 4 vCPUs (AMD EPYC).", "Together these used 2.0 vCPU-hours."]}}